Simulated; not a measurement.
{"formula": "C5H6BiCl4N", "space_group": "Cc", "property": "orbital make-up of the electronic states", "method": {"name": "r²SCAN+rVV10, with Löwdin's projections of the states", "program": "our DFT code", "known_error": "In our tests on 61 crystals, our DFT code and VASP agreed within 0.05 eV on a centre and 1 point on a share nine times in ten, but another choice of orbitals often changes a share by 10 to 60% of itself, and typically moves a centre by 0.1 eV, or by 0.3 for an early metal's d and 0.7 for a metal's p."}, "notes": ["Our DFT code projects the states on free atoms' orbitals, made orthogonal by Löwdin's method, and our own script averages over energy, so counts and shares are approximate.", "A shell's centre is the mean energy of the middle 80% of its filled states, over all its element's atoms, and its marks are the means around their 10% and 90% points. Its count includes its share of the bonds, so a formally empty shell has one too.", "Energies are from the valence-band top, and states are counted down to −12 eV, or −17 for Bi 6s. A shell may have gaps between its marks, so its centre is a mean and needn't be a level. Weight in a distant band can pull a mark far out, and the centre too.", "The shares of the highest filled and the lowest empty state are means over any states that are degenerate with them. Those within 0.3 eV can differ, since a flatter band nearby can outweigh that state.", "The rest of the states lies in shells that aren't named, such as most elements' outer s, or in no orbital, as between the atoms.", "These states are calculated without spin–orbit coupling, which would split Bi 6p.", "The remaining notes are on the crystal's structure and ground state.", "Without spin–orbit coupling, the gap in r²SCAN+rVV10 of a compound of Pb, Bi or Po can be far wider than the real one, as it is in PbTe and Bi₂Te₃.", "With spin–orbit coupling a gap in r²SCAN+rVV10 is usually too narrow, so it needn't be nearer the real one than the gap without."], "caution": "Some of these results are doubtful; see the notes after them.", "structure": {"cell": {"a": 12.552, "b": 13.019, "c": 7.13, "beta": 118.15}, "sites": [["N", "4a", 0.0233, 0.1662, 0.0009], ["H", "4a", 0.0621, 0.2361, 0.0076], ["H", "4a", 0.0899, 0.0829, 0.5381], ["H", "4a", 0.1804, 0.0916, 0.0551], ["H", "4a", 0.2607, 0.4292, 0.4264], ["H", "4a", 0.3659, 0.2615, 0.4535], ["H", "4a", 0.3746, 0.4076, 0.9662], ["Bi", "4a", 0.4702, 0.0855, 0.9917], ["C", "4a", 0.037, 0.014, 0.5175], ["C", "4a", 0.0888, 0.0807, 0.028], ["C", "4a", 0.353, 0.4283, 0.454], ["C", "4a", 0.4086, 0.3353, 0.4674], ["C", "4a", 0.4174, 0.4814, 0.9776], ["Cl", "4a", 0.1033, 0.4098, 0.9301], ["Cl", "4a", 0.1093, 0.2832, 0.4515], ["Cl", "4a", 0.3275, 0.0729, 0.56], ["Cl", "4a", 0.3263, 0.2183, 0.009]], "relaxed_in": "r²SCAN+rVV10", "starting_structure": "a measured one from the Crystallography Open Database"}, "values": {"filled_shells": {"N 2p": {"electrons_per_atom": 3.5, "centre_eV": -7.04, "lower_mark_eV": -11.3, "upper_mark_eV": -2.6}, "H 1s": {"electrons_per_atom": 0.7, "centre_eV": -6.16, "lower_mark_eV": -10.5, "upper_mark_eV": -3.6}, "Bi 6s": {"electrons_per_atom": 2.0, "centre_eV": -8.81, "lower_mark_eV": -13.2, "upper_mark_eV": -1.4}, "Bi 6p": {"electrons_per_atom": 1.5, "centre_eV": -3.08, "lower_mark_eV": -3.6, "upper_mark_eV": -2.3}, "C 2p": {"electrons_per_atom": 2.8, "centre_eV": -5.01, "lower_mark_eV": -10.0, "upper_mark_eV": -1.5}, "Cl 3p": {"electrons_per_atom": 5.5, "centre_eV": -1.56, "lower_mark_eV": -3.2, "upper_mark_eV": -0.6}}, "shares_within_0.3_eV_of_the_valence_band_top_percent": {"Cl 3p": 82, "Bi 6s": 14, "Bi 6p": 2, "C 2p": 1, "the rest": 1}, "shares_within_0.3_eV_of_the_conduction_band_bottom_percent": {"C 2p": 73, "N 2p": 21, "Bi 6p": 1, "Cl 3p": 1, "the rest": 4}, "shares_of_the_highest_filled_state_percent": {"Cl 3p": 83, "Bi 6s": 14, "Bi 6p": 1, "the rest": 1}, "shares_of_the_lowest_empty_state_percent": {"C 2p": 72, "N 2p": 21, "Bi 6p": 2, "the rest": 4}}, "ground_state": {"method": "r²SCAN+rVV10", "program": "our DFT code", "energy_above_hull_meV_per_atom": 131, "magnetic_order": "none"}, "notes_on_the_results": {"notes": ["What a shell has below the lowest energy that is counted, as in the 2s bands of N, O and F, is left out, so its count can be short. That limit may run through a band here, so the marks and centres of N 2p and H 1s may depend on it."]}, "run_times": {"this_property": ["Our DFT code, r²SCAN+rVV10 single point with density of states (34 atoms, 36 k-points, 441-point k-mesh for the density of states): 2.4 min on 16 vCPUs (AMD EPYC)."]}}